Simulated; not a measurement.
{"material": "amorphous Zr₀.₈P₀.₂O₁.₂₈N₀.₅₅ on GaN", "family": "amorphous insulators on GaN and silicon carbide", "design": {"channel": "GaN", "host": "Zr", "guest": "P", "share": 0.2, "nitrogen": 0.3}, "what": "band alignment of amorphous Zr₀.₈P₀.₂O₁.₂₈N₀.₅₅ on GaN(0001)", "method": "The line-up is the mean of 10 stacks in r²SCAN, and the insulator's edges are the median of 6 vibrating cells in dielectric-dependent PBE0. All were quenched with the learned potential PET-MAD. The channel's edges are HSE06's, with spin–orbit coupling. The code is our DFT code, but for the channel's lattice and spin–orbit shift and the permittivity, which are VASP's. The interfaces are abrupt, with no interlayer. A stack has a gap if r²SCAN gives it over 0.3 eV at its one k-point. The others are averaged in, and the barriers are unsound if they are the majority. The optical permittivity is from r²SCAN in VASP.", "check_against_measurements": {"summary": "Barriers for holes were compared with 18 photoemission values from three groups, mostly of simple oxides on GaN. A change of insulator within one group's values was 0.63 eV off, against 1.03 eV for predicting no change, but among the metal oxides alone it was hardly better than predicting no change. Barriers for electrons failed the same check (1.6 eV off, no better than no change), and oxynitrides, the interface's own dipole and the other properties are unchecked.", "properties": {"barrier for holes": {"bar": "missed, with an error in a change of 0.63 eV, where 0.5 was allowed and predicting no change gives 1.03", "least_change_taken_as_resolved": "0.65 eV"}}, "failed": {"barrier for electrons": "an error in a change of 1.63 eV, against a bar of 0.50 and 1.60 for predicting no change"}}, "known_limit": "Against 12 measured cases on GaN and SiC, ten of this method's conduction edges were within about 0.8 eV, as often high as low. MgO's was about 3 eV too low, and that of an oxide of Al and Ti 1.5 eV too high. So a change in the barrier for electrons between insulators was no better than predicting none.", "caveats": ["By our own rule, a cell is partly crystallised if its cations' strongest Bragg peak is over half a perfect crystal's. Glassy ones have 0.15 to 0.4 of it, and some lie between.", "The hybrid's gaps of these glasses can miss those of real films by about 2 eV either way. Silica's is 9.9 eV against a measured 8.9 (Afanas'ev and Stesmans, 2000), and MgO's barriers on GaN are 2.3 eV for holes and 0.1 for electrons, against a measured 1.2 and 2.8 (Supardan and colleagues, 2019)."], "against_photoemission": "This very pair wasn't compared. In the check's ZrO₂ on GaN, the insulator's conduction edge over the channel's valence edge is 0.32 eV below one group's measured value, and the barrier for holes is 0.75 eV above one group's measured value. Nitrogen moves the valence edge, and this design may miss by another amount.", "percent_of_stacks_with_a_gap": 100.0, "channel_gap_ev": 3.154, "values": {"electron_barrier_ev": 1.102, "hole_barrier_ev": 0.179, "insulator_gap_ev": 4.434, "density_g_cm3": 4.805, "optical_permittivity": 4.807}, "standard_errors_of_sampling": {"electron_barrier_ev": 0.097, "hole_barrier_ev": 0.094, "insulator_gap_ev": 0.044, "density_g_cm3": 0.036, "optical_permittivity": 0.03}, "partly_crystallised_but_counted_with_the_rest": {"stacks": "0 of 10", "cells_of_the_glass": "0 of 6"}, "definitions": "The barrier for holes is the channel's valence edge less the insulator's, and that for electrons is the insulator's conduction edge less the channel's. By our own rule, the glass's valence edge passes over one filled level for every 20 anions, which in oxides usually puts it 0.2 to 0.7 eV under the highest, and with nitrogen can put it further. Its conduction edge passes over up to as many empty levels that are spread over fewer than ten atoms.", "run_times": ["r²SCAN and HSE06 on the channel's crystal in our DFT code (4 atoms): 11 s on 16 vCPUs (Intel Xeon).", "melt, quench and vibrations of the glass with PET-MAD, 6 runs (99 atoms): 2,165 to 2,662 s each on 4 vCPUs (AMD EPYC).", "r²SCAN relaxation of the glass in our DFT code, 6 runs (99 atoms): 220 to 356 s each on 16 vCPUs (AMD EPYC, Intel Xeon).", "levels of the glass in our DFT code, once with HSE06 and twice with dielectric-dependent PBE0, 6 runs (99 atoms): 298 to 608 s each on 16 vCPUs (Intel Xeon).", "melt and quench of the insulator on the channel with PET-MAD, 10 runs (289 atoms): 1,071 to 1,957 s each on 16 vCPUs (AMD EPYC).", "r²SCAN relaxation of the stack in our DFT code, 10 runs (379 atoms): 450 to 941 s each on 16 vCPUs (Intel Xeon)."]}